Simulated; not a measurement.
{"formula": "AgCu2SbS4", "space_group": "I-42m", "property": "Mössbauer parameters", "of": {"nucleus": "121Sb"}, "method": {"name": "r²SCAN", "program": "dft", "known_error": "In our tests its isomer shifts missed 16 measured ones by 0.5 mm/s on average, and its quadrupole couplings missed 83 measured ones of various elements, three of them Sb's, by 10% in the median."}, "notes": ["The parameters are for atoms at rest. Velocities are for the γ ray of 37.13 keV. The coupling is eQVzz, for the ground level's tabulated quadrupole moment Q of −543 mb (Stone, IAEA, INDC(NDS)-0833, 2021).", "The isomer shift is against InSb, from the density at the nucleus by a straight line that is fitted to the measured shifts of 16 sites. In our tests that line put InSb itself at +0.47 mm/s, and not at zero. How well it ranks similar crystals hasn't been tested.", "Spin–orbit coupling is left out, which can move the gradients at and beside Sb. In our tests it moved some heavy elements' by next to nothing, and Bi's in Bi₂Se₃ by over half.", "The remaining notes are on the crystal's structure and ground state.", "r²SCAN puts Cu's and Ag's filled d levels too high, so such a compound's gap is typically 0.6 to 1.1 eV too narrow, and can close."], "values": {"sites": {"Sb": {"isomer_shift_mm_per_s": -0.17, "quadrupole_coupling_mm_per_s": 0.37, "Vzz_1e21_V_per_m2": -0.83, "asymmetry": 0, "Vzz_axis": "along c"}}}, "structure": {"cell": {"a": 5.579, "c": 10.71}, "sites": [["Ag", "2a", 0, 0, 0], ["Cu", "4d", 0, 0.5, 0.25], ["Sb", "2b", 0, 0, 0.5], ["S", "8i", 0.2402, 0.2402, 0.3603]], "relaxed_in": "r²SCAN", "starting_structure": "a calculated one from the Alexandria database"}, "ground_state": {"method": "r²SCAN", "program": "dft", "energy_above_hull_meV_per_atom": 18, "magnetic_order": "none"}, "notes_on_the_results": {"notes": ["By Löwdin's projections, Sb's valence shell holds 1.49 s and 2.47 p electrons, of which the p orbital along the axis of Vzz holds 0.81 electrons, and the two across it 0.83 each on average. These counts move charge from anions to cations, so they compare only between sites with like neighbours, and to about 0.03 electron. In our tests an imbalance of under 0.2 electron followed the gradient poorly. In a few test crystals an s electron was worth about −19 mm/s of shift, and a p electron +1."]}, "run_times": {"this_property": ["r²SCAN single point with electric field gradients (8 atoms, 15×15×15 k-mesh): 14 s on 16 vCPUs (AMD EPYC).", "r²SCAN single point with electric field gradients (8 atoms, 1,152 k-points): 30 s on 4 vCPUs (AMD EPYC).", "r²SCAN single point (8 atoms, 600 k-points): 32 s on 4 vCPUs (Intel Xeon).", "Together these used 7.9 vCPU-minutes."]}}